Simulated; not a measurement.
{"formula": "YSbS3", "space_group": "P2_1/m", "property": "Seebeck coefficient against doping and temperature", "of": {"carriers": "holes"}, "method": {"name": "Boltzmann equation at a constant relaxation time, on HSE06's bands with spin–orbit coupling, as our own script fitted them to its levels and r²SCAN's", "program": "The DFT code and BoltzTraP2 26.3.1", "known_error": "In our tests on 16 doped crystals with gaps under 1 eV in r²SCAN, it missed 66 measured coefficients by 20 μV/K in the median, and nine in ten by under 70."}, "notes": ["BoltzTraP2 interpolated the bands from 404 k-points that symmetry leaves distinct, and misses further points near the edges by about 1 meV.", "Each mass is that of one parabolic band with as many holes and the same conductivity or Seebeck coefficient.", "The values without an axis are for grains of all orientations side by side. In so low a symmetry the axes are the conductivity's principal ones, which are found anew at each doping and temperature.", "While one sign of carrier conducts, the coefficient depends on how the relaxation time changes with energy, and not on its length. The second set of values has scattering in proportion to the density of states, which in doped crystals missed measurements by more, nearly always falling short, and sometimes had the wrong sign.", "Doping only moves the Fermi level in the static crystal's bands, which is crude at 10²¹ per cm³. Phonon drag and polarons are left out, and whether the crystal can be so doped or so heated isn't calculated.", "The remaining notes are on the crystal's structure and ground state.", "Without spin–orbit coupling, a narrow gap in r²SCAN+rVV10 of a compound of Sb, Te, Hg or Tl can be too wide as well as too narrow."], "caution": "Some of these results are doubtful; see the notes after them.", "values": {"net_doping_per_cm3": [1e+18, 1e+19, 1e+20, 1e+21], "seebeck_coefficient_microvolt_per_K": {"300 K": [456, 262, 105, 36], "600 K": [567, 371, 193, 64], "900 K": [633, 437, 249, 91]}, "seebeck_coefficient_with_scattering_by_density_of_states_microvolt_per_K": {"300 K": [402, 211, 49, 34], "600 K": [488, 291, 109, 45], "900 K": [548, 352, 164, 53]}, "seebeck_coefficient_by_axis_microvolt_per_K": {"best conducting": {"300 K": [449, 255, 91, 57], "600 K": [538, 342, 157, 88], "900 K": [592, 395, 298, 109]}, "second": {"300 K": [474, 280, 133, -1], "600 K": [620, 425, 247, 18], "900 K": [684, 491, 204, 53]}, "third": {"300 K": [455, 261, 104, 13], "600 K": [558, 362, 181, 42], "900 K": [618, 422, 232, 81]}}, "conductivity_over_relaxation_time_1e18_per_ohm_m_s": {"300 K": [0.043, 0.43, 4.1, 26], "600 K": [0.038, 0.38, 3.6, 24], "900 K": [0.033, 0.32, 3.1, 23]}, "conductivity_over_relaxation_time_by_axis_1e18_per_ohm_m_s": {"best conducting": {"300 K": [0.078, 0.77, 6.8, 47], "600 K": [0.061, 0.6, 5.2, 45], "900 K": [0.044, 0.43, 4.0, 42]}, "second": {"300 K": [0.03, 0.3, 3.3, 21], "600 K": [0.035, 0.35, 3.8, 19], "900 K": [0.039, 0.39, 3.8, 17]}, "third": {"300 K": [0.023, 0.22, 2.1, 10], "600 K": [0.019, 0.19, 1.8, 9.3], "900 K": [0.016, 0.15, 1.4, 8.7]}}, "undoped_seebeck_coefficient_microvolt_per_K": {"900 K": -37}, "undoped_seebeck_coefficient_with_scattering_by_density_of_states_microvolt_per_K": {"900 K": 233}, "undoped_seebeck_coefficient_by_axis_microvolt_per_K": {"best conducting": {"900 K": -386}, "second": {"900 K": 782}, "third": {"900 K": 258}}, "undoped_conductivity_over_relaxation_time_1e18_per_ohm_m_s": {"900 K": 0.0021}, "undoped_conductivity_over_relaxation_time_by_axis_1e18_per_ohm_m_s": {"best conducting": {"900 K": 0.0041}, "second": {"900 K": 0.0015}, "third": {"900 K": 0.00078}}, "undoped_carriers_of_each_sign_per_cm3": {"900 K": 3.2e+16}, "fermi_level_below_the_valence_band_top_eV": {"300 K": [-0.07, -0.01, 0.09, 0.29], "600 K": [-0.21, -0.08, 0.06, 0.29], "900 K": [-0.37, -0.19, 0.0, 0.27]}, "conductivity_mass_in_electron_masses": {"300 K": [0.65, 0.65, 0.7, 1.1], "600 K": [0.73, 0.74, 0.79, 1.2], "900 K": [0.86, 0.87, 0.91, 1.2]}, "seebeck_mass_in_electron_masses": {"300 K": [0.75, 0.75, 0.82, 1.2], "600 K": [0.88, 0.89, 0.97, 1.1], "900 K": [1.0, 1.0, 1.0, 1.1]}, "highest_power_factor_over_relaxation_time_1e10_W_per_m_K2_s": {"300 K": 5.9, "600 K": 16, "900 K": 24}, "doping_at_that_power_factor_per_cm3": {"300 K": 4e+20, "600 K": 3e+20, "900 K": 4e+20}, "seebeck_coefficient_at_that_power_factor_microvolt_per_K": {"300 K": 67, "600 K": 124, "900 K": 156}, "with_a_coefficient_of_at_least_100_microvolt_per_K": {"highest_power_factor_over_relaxation_time_1e10_W_per_m_K2_s": {"300 K": 4.5}, "doping_at_that_power_factor_per_cm3": {"300 K": 1e+20}, "seebeck_coefficient_at_that_power_factor_microvolt_per_K": {"300 K": 100}}, "gap_of_these_bands_eV": 1.36}, "structure": {"cell": {"a": 7.529, "b": 3.992, "c": 7.664, "beta": 94.54}, "sites": [["Y", "2e", 0.0853, 0.25, 0.241], ["Sb", "2e", 0.4096, 0.25, 0.8234], ["S", "2e", 0.1298, 0.25, 0.6258], ["S", "2e", 0.462, 0.25, 0.3345], ["S", "2e", 0.8115, 0.25, 0.9727]], "relaxed_in": "r²SCAN+rVV10", "starting_structure": "a calculated one from the Alexandria database"}, "ground_state": {"method": "r²SCAN+rVV10", "program": "dft", "energy_above_hull_meV_per_atom": 32, "magnetic_order": "none"}, "notes_on_the_results": {"notes": ["The bands are r²SCAN's, corrected by a fit to HSE06's own levels at 51 k-points. Near the edges the fit misses a point that is left out of it by about 3 meV, on average.", "The bands have a gap of 1.36 eV, against a gap of 0.99 eV in r²SCAN with spin–orbit coupling.", "Within 0.3 eV of their top, the valence bands have maxima at the zone-boundary point k = (0.5, 0, 0) (one valley) and at the zone-boundary point k = (0, 0, 0.5) (one valley, 0.15 eV lower). Here k is in the reciprocal axes of the conventional cell. Valleys with a barrier of under 15 meV between them count as one.", "The undoped values hang on the gap, and the coefficient above all on the assumption that electrons and holes have the same relaxation time. At 900 K the two sets disagree even in its sign, so the bands alone don't settle it. At 900 K they hold only for a perfect crystal, since a real one's defects can outnumber so few carriers. At 300 and 600 K the gap is too wide for the sums to give them.", "The highest power factor is sought among the dopings of 10¹⁷ to 10²¹ per cm³ that give the coefficient the carriers' own sign, and leave the Fermi level within 0.5 eV of the gap. At 300 K its coefficient is under 100 μV/K in size, so the carriers' own conduction of heat would leave a poor thermoelectric.", "The remaining notes are on the crystal's structure and ground state.", "The crystal's relaxation moved far from the starting structure.", "The crystal's strongest bonds, judged by their lengths, formed layers before its relaxation, and now form a three-dimensional network."]}, "run_times": {"this_property": ["r²SCAN single point, 2 runs (10 atoms): 9 s (40 k-points) and 15 s (168 k-points) on 4 vCPUs (AMD EPYC).", "r²SCAN single point with band energies (10 atoms, 40 k-points, bands at 93 k-points): 6 s on 16 vCPUs (AMD EPYC).", "r²SCAN single point with band energies (10 atoms, 40 k-points, bands at 11 k-points): 7 s on 4 vCPUs (AMD EPYC).", "r²SCAN+SOC single point with band energies, 6 runs (10 atoms, 40 k-points): from 7 s (bands at 4 k-points) to 40 s (bands at 130 k-points) on 16 vCPUs (Intel Xeon), summing to 2.3 min.", "Gaussian-process model of a hybrid's correction to the bands, 3 runs: 1 s each on 4 vCPUs (AMD EPYC), summing to 3 s.", "HSE06+SOC single point with band energies, 2 runs (10 atoms, 18 k-points, light settings): 2.1 min (bands at 19 k-points) and 2.5 min (bands at 24 k-points) on 16 vCPUs (Intel Xeon).", "BoltzTraP2, band interpolation and Boltzmann transport (10 atoms, 6 bands, 404 irreducible k-points): 3 s on 4 vCPUs (AMD EPYC).", "BoltzTraP2, band interpolation and search for valleys (10 atoms, 6 bands, 404 irreducible k-points): 2 s on 4 vCPUs (AMD EPYC).", "Together these used 1.9 vCPU-hours."]}}